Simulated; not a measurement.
{"material": "amorphous SiO₂/largely crystalline HfO₂ with an oxide layer of 50% Al and 50% Zr", "family": "dipole layers between amorphous silica and largely crystalline hafnia", "design": {"dopant": "Al", "codopant": "Zr", "share": 50}, "added_cations_1e14_per_cm2": {"Al": 3.63, "Zr": 3.63}, "method": "Learned potentials made this structure. NEP89 quenched the two films, and PET-MAD relaxed them, and then, with every mass set to 25 u, melted the middle of the stack at 5000 K, held it at 3200 K for 4.5 ps, cooled it to 1400 K in 9 ps and then to 100 K, and relaxed it. r²SCAN at 500 eV (PAW, Γ point, dipole correction) then relaxed it for up to 12 steps, towards 0.12 eV/Å. Atoms tagged 0 stayed where the potentials put them, and those tagged 2 moved as one body. The undoped stacks' and crystalline oxides' values were calculated beforehand in the DFT code, with the same PAW files. A threshold shift is the vacuum step of a blank, which is the same stack with a layer of HfO₂, less this stack's.", "check_against_measurements": "This method missed its check: for six elements, differences between mean shifts were 0.32 V off, where 0.25 was allowed and predicting no change gives 0.44. That supports a large change's direction, and not its size. The other quantities are unchecked. Measured with Al alone, in other stacks: +40 mV for each 10¹⁴/cm² (Suarez-Segovia et al., IEEE Electron Device Letters), and +0.12 V for 0.56 nm of its oxide (Zheng et al., IEEE Transactions on Electron Devices, 2022). No measured shift was compared for Zr.", "limits": "There is no silicon channel, gate metal or fixed charge, and the layer was put at the interface by hand. The potentials have no explicit long-range electrostatics. PET-MAD's energies favour large dipoles more than r²SCAN's do, so it probably exaggerates differences between layers. The slab's free faces can set its gap. The melt's height is fixed by an assumed volume for each oxide, which the added thickness mostly repeats.", "note": "This is one small glass. Its step scatters from glass to glass by 0.6 to 1.2 V, depending on the layer, so only the mean of many is a prediction. A state's shares are as the DFT code divides it among the atoms, and another division would give other shares.", "zero_of_the_shifts": "The blank only adds HfO₂ to HfO₂, which should shift nothing, yet its vacuum step lies 0.26 ± 0.05 V from that of the stack with no layer, for an unknown cause. So the zero of these shifts is unsure by about that much, and those from the blank were mostly more negative than the measured ones.", "threshold_shift_of_all_cells_V": {"mean": 0.092, "standard_error": 0.076, "cells": 128, "mean_from_the_stack_with_no_layer": 0.357}, "r2SCAN": {"vacuum_step_hafnia_less_silica_eV": -0.8, "slab_gap_eV": 3.859, "highest_filled_state_shares": {"Si": 0.0, "O": 0.95, "Hf": 0.05, "Al": 0.0, "Zr": 0.0}, "lowest_empty_state_shares": {"Si": 0.01, "O": 0.46, "Hf": 0.37, "Al": 0.01, "Zr": 0.16}, "threshold_shift_V": -0.816, "largest_force_left_eV_per_angstrom": 0.081, "dopants": {"Al": {"effective_coordination_number": 4.15, "oxygen_bond_angstrom": 1.787, "share_of_its_oxygens_on_Si": 0.38, "share_of_its_oxygens_on_Hf": 0.38}, "Zr": {"effective_coordination_number": 5.04, "oxygen_bond_angstrom": 2.062, "share_of_its_oxygens_on_Si": 0.43, "share_of_its_oxygens_on_Hf": 0.38}}, "Si_O_Si_bridges": 42, "oxygens_on_one_Si": 12, "O_O_bonds": 0}, "structure_from_the_learned_potentials": {"cell_angstrom": [10.5, 10.5, 29.0], "elements": "Si O Si O O O O O O Si O O O O Si Si O Si O Si O O O O Si O Si Si O O Si O O Si Si Si O O O Si O Si O O O Si Si Si Si O O O O O O O O O O O Si Si O O Si O O Si O O O O Hf O O O O O O O O O O O Hf Hf Hf O Hf O O O O O Hf Hf O O Hf O Hf O O O Hf O O O O Hf Hf O O Hf O O O O Hf Hf O O Hf Hf O O Hf O O Hf O O O Hf Hf O O O Hf O Hf O Hf O O O Al Al O O O O O Zr O O Zr O O O Zr Al Zr O Al O", "tags": "1110101011001010111000011000011000001001101011011110011011100010000111001111212221121112122211122121222212112221222121112112111221111221122122221111111111111111111111", "positions_angstrom": [[4.846, 9.837, 11.489], [10.326, 0.861, 10.174], [2.081, 8.995, 11.568], [9.895, 1.526, 6.275], [9.055, 1.213, 15.124], [2.95, 8.216, 5.553], [3.577, 9.187, 12.443], [3.954, 6.67, 8.978], [10.066, 2.161, 12.345], [10.258, 0.655, 11.789], [7.539, 0.433, 5.506], [5.524, 9.154, 5.478], [1.379, 7.563, 11.833], [8.316, 4.594, 7.918], [7.698, 9.521, 11.567], [4.426, 3.384, 8.801], [2.666, 4.921, 13.95], [7.258, 4.551, 9.182], [1.986, 2.28, 10.537], [0.412, 2.685, 6.818], [1.203, 8.597, 7.464], [1.874, 0.763, 8.442], [1.94, 2.366, 6.401], [7.054, 5.962, 10.019], [6.985, 6.495, 11.563], [10.326, 4.081, 6.253], [7.068, 9.426, 5.948], [8.041, 10.284, 8.548], [0.317, 2.795, 8.447], [5.117, 8.84, 10.24], [3.612, 3.56, 13.99], [9.375, 7.399, 7.498], [2.1, 6.208, 7.047], [9.219, 7.242, 5.881], [4.06, 9.236, 6.207], [2.875, 1.327, 7.252], [3.216, 2.528, 12.788], [3.12, 4.274, 8.472], [8.546, 5.795, 5.556], [10.077, 7.453, 16.012], [6.257, 9.97, 12.26], [1.636, 7.568, 6.274], [7.8, 7.918, 11.626], [5.764, 4.244, 8.447], [7.948, 3.63, 10.364], [3.442, 2.175, 11.241], [8.265, 1.59, 6.383], [3.98, 8.296, 9.214], [0.565, 6.738, 10.662], [4.449, 3.128, 10.406], [7.616, 10.113, 10.064], [0.289, 7.352, 5.348], [3.415, 0.221, 6.208], [10.189, 5.56, 11.313], [2.64, 8.884, 10.021], [9.588, 9.929, 8.212], [5.472, 6.72, 12.096], [4.152, 0.719, 11.083], [8.998, 10.214, 12.236], [7.849, 1.303, 7.962], [10.303, 8.498, 8.262], [2.657, 5.803, 8.522], [1.537, 5.968, 9.642], [7.112, 9.356, 7.58], [8.732, 4.411, 6.374], [4.313, 8.902, 7.758], [8.168, 8.371, 5.346], [0.979, 1.685, 9.417], [1.155, 10.245, 12.045], [10.364, 7.943, 9.797], [4.19, 2.051, 7.898], [7.878, 3.098, 5.882], [4.227, 9.901, 18.527], [7.722, 5.462, 12.634], [0.746, 5.87, 19.948], [9.388, 0.299, 18.076], [0.755, 4.199, 23.652], [7.744, 3.123, 19.705], [4.256, 4.2, 23.653], [0.756, 9.449, 23.653], [9.508, 1.79, 21.643], [4.448, 0.674, 20.032], [5.582, 3.543, 18.303], [7.756, 9.448, 23.652], [7.578, 9.979, 18.233], [4.42, 5.081, 17.78], [6.057, 7.281, 19.542], [4.258, 9.448, 23.653], [2.46, 7.168, 19.53], [6.007, 9.766, 21.833], [6.005, 1.792, 21.644], [9.508, 9.765, 21.832], [5.827, 8.641, 17.82], [6.237, 6.143, 17.712], [0.64, 4.415, 18.165], [2.506, 8.298, 23.224], [4.253, 7.008, 23.59], [3.9, 5.855, 16.027], [9.507, 3.048, 23.226], [2.69, 0.673, 17.953], [4.257, 5.633, 22.123], [7.759, 4.199, 23.654], [7.759, 7.007, 23.593], [4.258, 1.758, 23.6], [9.596, 7.13, 19.485], [2.506, 4.517, 21.834], [4.309, 8.406, 19.894], [2.453, 5.411, 18.181], [9.507, 4.512, 21.83], [6.007, 3.048, 23.226], [9.507, 8.297, 23.224], [7.656, 0.634, 19.979], [0.757, 7.006, 23.597], [4.258, 0.386, 22.127], [2.501, 7.044, 21.639], [4.406, 5.907, 19.709], [0.757, 1.758, 23.599], [6.409, 6.148, 14.853], [7.705, 4.48, 18.203], [9.466, 2.976, 15.709], [2.508, 1.796, 21.645], [5.945, 0.676, 17.988], [9.558, 1.875, 19.523], [2.507, 3.05, 23.228], [2.592, 8.608, 18.056], [8.614, 6.768, 15.627], [0.88, 9.868, 18.342], [6.008, 4.516, 21.835], [6.008, 7.041, 21.641], [6.034, 1.961, 19.573], [0.741, 8.347, 19.775], [0.579, 0.503, 19.952], [7.663, 5.88, 19.937], [7.758, 0.383, 22.126], [0.756, 5.635, 22.123], [7.871, 8.377, 19.42], [9.454, 5.584, 18.125], [7.757, 1.757, 23.595], [0.758, 0.385, 22.126], [7.796, 4.193, 16.104], [7.759, 5.632, 22.124], [9.51, 7.041, 21.641], [6.007, 8.298, 23.223], [2.508, 9.769, 21.836], [2.903, 7.464, 14.282], [0.729, 6.294, 15.946], [7.961, 5.318, 14.648], [3.666, 9.02, 14.353], [9.239, 3.055, 17.764], [5.045, 4.213, 13.654], [0.588, 3.15, 19.561], [10.222, 8.694, 15.01], [0.91, 3.183, 16.413], [9.164, 4.008, 11.952], [3.191, 10.467, 15.092], [5.27, 8.427, 14.782], [6.646, 7.786, 16.047], [9.278, 4.202, 14.06], [10.084, 8.1, 17.56], [3.506, 2.83, 15.415], [4.688, 6.182, 13.847], [2.288, 6.116, 15.225], [2.299, 1.356, 16.143], [7.919, 9.402, 16.274], [9.56, 10.168, 15.731], [0.673, 0.166, 16.396]]}, "structure_after_r2SCAN": {"cell_angstrom": [10.5, 10.5, 29.0], "elements": "Si O Si O O O O O O Si O O O O Si Si O Si O Si O O O O Si O Si Si O O Si O O Si Si Si O O O Si O Si O O O Si Si Si Si O O O O O O O O O O O Si Si O O Si O O Si O O O O Hf O O O O O O O O O O O Hf Hf Hf O Hf O O O O O Hf Hf O O Hf O Hf O O O Hf O O O O Hf Hf O O Hf O O O O Hf Hf O O Hf Hf O O Hf O O Hf O O O Hf Hf O O O Hf O Hf O Hf O O O Al Al O O O O O Zr O O Zr O O O Zr Al Zr O Al O", "tags": "1110101011001010111000011000011000001001101011011110011011100010000111001111212221121112122211122121222212112221222121112112111221111221122122221111111111111111111111", "positions_angstrom": [[4.837, 9.825, 11.456], [10.309, 0.844, 10.143], [2.073, 8.959, 11.508], [9.895, 1.526, 6.275], [8.854, 0.964, 14.875], [2.95, 8.216, 5.553], [3.558, 9.149, 12.372], [3.954, 6.67, 8.978], [10.092, 2.094, 12.33], [10.25, 0.598, 11.752], [7.539, 0.433, 5.506], [5.524, 9.154, 5.478], [1.378, 7.531, 11.786], [8.316, 4.594, 7.918], [7.672, 9.486, 11.554], [4.426, 3.384, 8.801], [2.562, 4.781, 13.82], [7.253, 4.539, 9.151], [1.966, 2.271, 10.541], [0.412, 2.685, 6.818], [1.203, 8.597, 7.464], [1.874, 0.763, 8.442], [1.94, 2.366, 6.401], [7.106, 5.973, 9.93], [6.96, 6.445, 11.481], [10.326, 4.081, 6.253], [7.068, 9.426, 5.948], [8.041, 10.284, 8.548], [0.317, 2.795, 8.447], [5.12, 8.821, 10.221], [3.536, 3.448, 13.976], [9.375, 7.399, 7.498], [2.1, 6.208, 7.047], [9.219, 7.242, 5.881], [4.06, 9.236, 6.207], [2.875, 1.327, 7.252], [3.166, 2.344, 12.82], [3.12, 4.274, 8.472], [8.546, 5.795, 5.556], [9.92, 7.244, 15.733], [6.24, 9.973, 12.235], [1.636, 7.568, 6.274], [7.733, 7.881, 11.638], [5.764, 4.244, 8.447], [7.897, 3.567, 10.302], [3.424, 2.132, 11.239], [8.265, 1.59, 6.383], [3.982, 8.287, 9.2], [0.541, 6.723, 10.631], [4.414, 3.122, 10.416], [7.602, 10.084, 10.054], [0.289, 7.352, 5.348], [3.415, 0.221, 6.208], [10.158, 5.541, 11.256], [2.626, 8.869, 9.967], [9.588, 9.929, 8.212], [5.413, 6.591, 11.924], [4.139, 0.69, 11.012], [9.003, 10.145, 12.188], [7.849, 1.303, 7.962], [10.303, 8.498, 8.262], [2.657, 5.803, 8.522], [1.515, 5.962, 9.613], [7.112, 9.356, 7.58], [8.732, 4.411, 6.374], [4.313, 8.902, 7.758], [8.168, 8.371, 5.346], [0.971, 1.677, 9.413], [1.157, 10.21, 11.984], [10.344, 7.948, 9.794], [4.19, 2.051, 7.898], [7.878, 3.098, 5.882], [4.065, 9.581, 18.207], [7.692, 5.362, 12.495], [0.596, 5.535, 19.622], [9.22, 0.018, 17.668], [0.59, 3.849, 23.331], [7.6, 2.773, 19.397], [4.091, 3.849, 23.331], [0.59, 9.098, 23.332], [9.342, 1.44, 21.322], [4.303, 0.324, 19.715], [5.449, 3.214, 18.028], [7.591, 9.097, 23.331], [7.415, 9.657, 17.941], [4.243, 4.704, 17.422], [5.879, 6.921, 19.231], [4.092, 9.098, 23.331], [2.317, 6.842, 19.198], [5.842, 9.415, 21.512], [5.839, 1.442, 21.322], [9.342, 9.415, 21.511], [5.674, 8.323, 17.558], [6.083, 5.796, 17.423], [0.46, 4.124, 17.903], [2.34, 7.947, 22.902], [4.088, 6.658, 23.269], [3.823, 5.801, 15.816], [9.342, 2.698, 22.904], [2.505, 0.395, 17.743], [4.092, 5.283, 21.801], [7.593, 3.848, 23.332], [7.594, 6.656, 23.272], [4.093, 1.408, 23.278], [9.443, 6.832, 19.188], [2.341, 4.167, 21.513], [4.117, 8.06, 19.56], [2.286, 5.086, 17.819], [9.342, 4.162, 21.509], [5.842, 2.698, 22.905], [9.342, 7.947, 22.903], [7.518, 0.292, 19.661], [0.591, 6.656, 23.276], [4.093, 0.036, 21.806], [2.335, 6.693, 21.318], [4.233, 5.544, 19.362], [0.592, 1.407, 23.277], [6.282, 5.907, 14.613], [7.531, 4.17, 17.924], [9.319, 2.71, 15.434], [2.343, 1.445, 21.323], [5.79, 0.355, 17.672], [9.406, 1.56, 19.202], [2.341, 2.7, 22.906], [2.427, 8.3, 17.711], [8.475, 6.521, 15.397], [0.739, 9.556, 18.025], [5.842, 4.165, 21.513], [5.842, 6.691, 21.32], [5.885, 1.625, 19.262], [0.611, 8.019, 19.463], [0.368, 0.15, 19.63], [7.486, 5.532, 19.638], [7.592, 0.033, 21.804], [0.591, 5.285, 21.802], [7.709, 8.027, 19.098], [9.282, 5.307, 17.833], [7.591, 1.406, 23.274], [0.593, 0.035, 21.805], [7.631, 3.909, 15.824], [7.594, 5.282, 21.802], [9.344, 6.69, 21.32], [5.841, 7.948, 22.902], [2.342, 9.419, 21.514], [2.774, 7.372, 14.121], [0.588, 6.114, 15.679], [7.831, 5.093, 14.431], [3.614, 8.881, 14.245], [9.113, 2.79, 17.477], [4.944, 4.078, 13.545], [0.45, 2.811, 19.26], [10.043, 8.504, 14.759], [0.766, 2.903, 16.118], [9.17, 3.934, 11.83], [3.264, 10.349, 15.016], [5.186, 8.178, 14.536], [6.521, 7.484, 15.819], [9.201, 4.048, 13.883], [9.914, 7.868, 17.282], [3.448, 2.844, 15.486], [4.554, 6.066, 13.64], [2.184, 6.017, 15.062], [2.177, 1.179, 15.976], [7.749, 9.12, 15.99], [9.39, 9.959, 15.55], [0.586, -0.051, 16.079]]}, "run_times": ["melt and quench of 2 cells with the learned potential PET-MAD, 64 runs (166 atoms): 2,160 to 4,729 s each on 4 vCPUs (Intel Xeon).", "r²SCAN relaxation, 128 runs (166 atoms): 83 to 837 s each on 16 vCPUs (AMD EPYC, Intel Xeon).", "HSE06 single point, 4 runs (166 atoms): 379 to 714 s each on 16 vCPUs (AMD EPYC, Intel Xeon)."]}